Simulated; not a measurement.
{"formula": "Ce4N2Te3", "space_group": "Pnma", "property": "magnetic ground state among collinear orders", "method": {"name": "r²SCAN+rVV10", "program": "dft", "known_error": "On compounds of Ce, Yb and the actinides in our tests, it told rightly whether a magnet has a net moment or is an antiferromagnet in 29 of 41, and gave moments to 30 of 43 that have no magnetic order. Its competing phases and elements may have used any of our builds. Put on one zero, their energies agreed within 0.13 meV per atom in nine of ten, but about one magnetic run in fifty ended in another state."}, "notes": ["The moments are spins alone, and a site's is that within a sphere whose radius is about 0.4 of its atom's shortest bond.", "A label such as Ce1 counts that element's sites, in the structure's order.", "r²SCAN leaves the 4f electron of trivalent Ce at the Fermi level, which can make an insulator a metal. A partly filled 4f shell has several states in r²SCAN, and a calculation can end in one that is up to 0.1 eV per atom above the lowest.", "The ground state leaves out spin–orbit coupling, which may narrow or close its gap.", "Beside the open 4f shell of trivalent Ce, Eu or Yb, the gap in r²SCAN+rVV10 usually opens at the 4f levels, and was 4 to 8 times too narrow in our tests on five oxides.", "The moment on Ce is the spin alone, without the orbital moment, which opposes the spin and is usually larger."], "caution": "Some of these results are doubtful; see the notes after them.", "structure": {"cell": {"a": 7.359, "b": 11.606, "c": 11.504}, "sites": [["Ce", "4c", 0.0835, 0.25, 0.1597], ["Ce", "4c", 0.22, 0.25, 0.529], ["Ce", "8d", 0.1499, 0.0518, 0.8922], ["N", "8d", 0.057, 0.6219, 0.9662], ["Te", "4c", 0.419, 0.25, 0.7686], ["Te", "8d", 0.0726, 0.5762, 0.6364]], "relaxed_in": "r²SCAN+rVV10", "starting_structure": "a calculated one from the Materials Project"}, "values": {"magnetic_order": "ferromagnetic", "kind_of_order_is_decided_in_this_method": false, "net_moment_μB_per_formula_unit": 4.0, "magnetisation_T": 0.19, "site_moments_μB": {"Ce1": 0.87, "Ce2": 0.91, "Ce3": 0.92, "N": -0.04}, "list_of_orders": [{"order": "spins opposed in none of the Ce1–Ce2 pairs at 3.44 Å, half of the Ce3–Ce3 pairs at 3.53 Å, 1/4 of the Ce1–Ce3 pairs at 3.87 Å, half of the Ce3–Ce3 pairs at 4.60 Å, none of the Ce2–Ce2 pairs at 6.28 Å, 1/4 of the Ce1–Ce3 pairs at 6.48 Å and 1/4 of the Ce2–Ce3 pairs at 6.57 Å", "energy_meV_per_magnetic_atom": -0.5}, {"order": "spins opposed in none of the Ce1–Ce2 pairs at 3.44 Å, none of the Ce3–Ce3 pairs at 3.53 Å, half of the Ce1–Ce3 pairs at 3.87 Å, none of the Ce3–Ce3 pairs at 4.60 Å, none of the Ce2–Ce2 pairs at 6.28 Å, half of the Ce1–Ce3 pairs at 6.48 Å and half of the Ce2–Ce3 pairs at 6.57 Å", "energy_meV_per_magnetic_atom": -0.4}, {"order": "spins opposed in none of the Ce1–Ce2 pairs at 3.44 Å, none of the Ce3–Ce3 pairs at 3.53 Å, half of the Ce1–Ce3 pairs at 3.87 Å, all of the Ce3–Ce3 pairs at 4.60 Å, none of the Ce2–Ce2 pairs at 6.28 Å, half of the Ce1–Ce3 pairs at 6.48 Å and half of the Ce2–Ce3 pairs at 6.57 Å", "energy_meV_per_magnetic_atom": -0.1}, {"order": "parallel spins", "energy_meV_per_magnetic_atom": 0}]}, "ground_state": {"method": "r²SCAN+rVV10", "program": "dft", "energy_above_hull_meV_per_atom": 0}, "notes_on_the_results": {"notes": ["By their coarse meshes of k-points, the list's energies can be several meV off.", "The lowest orders that were compared lie within 1 meV per magnetic atom of each other, so in this method the crystal would order only below about 10 K, if at all, unless other pairs of spins couple more strongly.", "Learned potentials relaxed some other structures of this formula and put them higher, and DFT didn't calculate them, so one may still be lower.", "The magnetic order is undecided, since the lowest states are too close to rank with confidence. One of them has a net moment of 3.0 μB per formula unit, and the values are for another. The pairs that Te bridges at over 140° are Ce–Te–Ce at 6.28 to 6.74 Å (146 to 171°).", "This is the lowest state found from 87 collinear starts. The list's distances and energies, per Ce, are from rougher runs with fewer k-points, on the structure relaxed from parallel spins. The differences below zero are too small for those runs to tell, and the lowest had no final run. In the rougher runs, an opposed order at +0.8 meV per Ce has a gap in r²SCAN+rVV10 that is 0.05 eV wider than parallel spins'. The list leaves out further states, from 0.0 up.", "A further run with spin–orbit coupling didn't finish."]}}